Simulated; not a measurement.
{"formula": "MnSe2O5", "space_group": "Pbcn", "property": "lattice thermal conductivity", "of": {"temperature_K": 600}, "method": {"name": "the phonons' Boltzmann equation with three-phonon, four-phonon and isotope scattering but none by spins, and wave-like tunnelling between branches, on forces from r²SCAN+U", "program": "The DFT code, phono3py 4.13 and FourPhonon 1.3, with our own scripts for the force constants", "known_error": "In our tests near 300 K, some in PBEsol, crystals that were too anharmonic for this method or had imaginary modes came out at 0.3 to 4 times the measured value."}, "notes": ["The forces are those of the antiferromagnetic state that was calculated, at 0 K. Heat that the spins carry is left out, and so is their scattering of phonons. That scattering would lower the lattice's part, above all where the spins are disordered. In our test at 300 K, MnF₂, MnO and MnTe, and NiO and Fe₂O₃ with a U, came out at 0.7 to 1.4 times their measured conductivities, but Cr₂O₃ at 3.4 times.", "An element's sites are numbered in the order in which the structure lists them.", "Wavevectors q are in the reciprocal axes of the conventional cell.", "The remaining notes are on the crystal's structure and ground state.", "In our tests on oxides of divalent Mn or Ni, the gap in r²SCAN with a U was mostly too narrow, by up to 1.8 eV.", "r²SCAN+U can choose the wrong magnetic order, or give one to a crystal that really has none."], "caution": "Some of these results are doubtful; see the notes after them.", "values": {"conductivity_W_per_m_K": null}, "structure": {"cell": {"a": 6.855, "b": 10.656, "c": 6.306}, "sites": [["Mn", "4c", 0, 0.0584, 0.25], ["Se", "8d", 0.1295, 0.3445, 0.0375], ["O", "4c", 0, 0.4288, 0.25], ["O", "8d", 0.1641, 0.0681, 0.546], ["O", "8d", 0.1952, 0.2128, 0.1604]], "relaxed_in": "r²SCAN+U (U = 1.7 eV on Mn)", "starting_structure": "a measured one from the Crystallography Open Database"}, "ground_state": {"method": "r²SCAN+U", "program": "dft", "energy_above_hull_meV_per_atom": 0, "magnetic_order": "antiferromagnetic"}, "notes_on_the_results": {"notes": ["The conductivity isn't settled, since at 600 K the calculated widths of its phonons are on average 8.3% of their frequencies, and we trust this perturbation theory only up to 8%. Without four-phonon scattering, whose calculated rates are unsure once they are so high, the mean width would be 5.4%. The fitted force constants give no imaginary phonon.", "The solution itself came to 1.10 W/(m K), as a mean over directions. That and the figures below may be far off, and count as no values. In our tests, crystals that were too anharmonic mostly came out at 0.4 to 0.9 times their measured conductivities, but CuI at 4 times. The force constants were fitted to the forces in 46 randomly displaced supercells, with Born charges found by perturbation theory with PBEsol+U, on the crystal as relaxed in that, with a U of 3.9 eV on Mn.", "By direction, the solution came to 1.20 W/(m K) along a, 1.01 along b and 1.09 along c.", "The heat capacity is 2.66 MJ/(m³ K). In displacements as large as classical thermal motion's, the cubic forces are 23% of the harmonic ones. The strongest bonds set that figure, which says little of a loosely held atom. Over all the modes, most of which carry little heat, the phonons' widths are on average 8.3% of their frequencies, and would be 5.4% without four-phonon scattering. Four-phonon collisions make 31% of the scattering of those that carry the heat.", "Half of the heat is carried by phonons below 41 cm⁻¹, and nine tenths below 198, in a spectrum that reaches 891 and whose widest gap runs from 581 to 723. Half is carried by free paths of over 6.8 nm, in modes that hold 0.66% of the heat capacity. Half is carried by phonons that are faster than 2.0 km/s, and half by those that live longer than 3.3 ps. These medians follow whichever modes still carry the heat, so more scattering can raise them.", "By frequency, in steps of 100 cm⁻¹ from zero, the shares of the heat are 81, 9, 3, 1, 1 and 2%, with 3% above 600. By branch, counted from the lowest at each wavevector, the first 6 carry 27, 21, 13, 3, 5 and 2%, and the other 90 together 27%.", "These are the 8 modes with the largest shares of the heat on this mesh of 147 wavevectors, each with its number of equivalent wavevectors, its frequency, speed and lifetime, and their joint share: branch 3 at q = (1/7, 0, 0), ×2, 32 cm⁻¹, 4.3 km/s, 8.6 ps, 4.8%; branch 3 at q = (0, 0, 1/7), ×2, 30 cm⁻¹, 3.5 km/s, 10 ps, 4.4%; branch 1 at q = (1/7, 0, 1/7), ×4, 18 cm⁻¹, 1.8 km/s, 20 ps, 3.9%; branch 2 at q = (1/7, 0, 1/7), ×4, 26 cm⁻¹, 2.5 km/s, 7.2 ps, 2.8%; branch 1 at q = (0, 0, 1/7), ×2, 19 cm⁻¹, 2.5 km/s, 13 ps, 2.7%; branch 1 at q = (1/7, 0, 0), ×2, 17 cm⁻¹, 2.5 km/s, 15 ps, 2.7%; branch 2 at q = (1/7, 1/3, 0), ×4, 32 cm⁻¹, 2.2 km/s, 6.8 ps, 2.5%; branch 1 at q = (0, 1/3, 1/7), ×4, 30 cm⁻¹, 2.1 km/s, 7.7 ps, 2.5%. The modes nearest Γ also stand for the longer waves that the mesh misses, so their shares, and those of the lowest frequencies, depend on the mesh. The four-phonon rates are sampled at random, so the lifetime and share of a mode that is scattered mostly that way can be far off.", "It would be 29% higher without four-phonon scattering, the same with one isotope of each element, and the same by relaxation times. Tunnelling between modes gives 48% of it, or 0.53 W/(m K), which is left out of the shares of the heat above. Our own correction for the longest sound waves, which phono3py's mesh samples poorly, gives 8% of the conductivity. In grains of 100 nm, whose walls scatter every phonon, it is 1.04 W/(m K), or 95% as much. That includes 0.53 W/(m K) of tunnelling, which was calculated again with the walls' scattering added to the modes' widths. Of the heat in those grains, tunnelling aside, half is carried below 47 cm⁻¹ and nine tenths below 218, and the lowest three branches carry 58%. With tunnelling, the conductivity within such a grain is 1.12 W/(m K) along a, 0.98 along b and 1.01 along c. Tunnelling isn't calculated again for the mean values without four-phonon scattering and with one isotope of each element, but is held at 0.53 W/(m K).", "By the fitted force constants, the lowest optical mode at Γ is 41 cm⁻¹, with 61% of its kinetic energy on Se and 30% on O (15% on O1); and the lowest mode of the waves that double the cell, at q = (0, 1/2, 0), is 34 cm⁻¹, moving the atoms mostly along c, with 60% of its kinetic energy on Se, 26% on O and 14% on Mn. Under 40 cm⁻¹ the fit can be off by tens of cm⁻¹, and can hide a weak instability. A mode can be low because its atoms are heavy, so these shares needn't show which atom is held most loosely.", "At 600 K its phonons are strongly damped. Heat then also shifts their frequencies, which is left out, and can change the value by a third or more.", "A separate calculation of its harmonic spectrum, by frozen waves, found no imaginary mode at its own wavevectors."]}, "run_times": {"this_property": ["Drawing of randomly displaced supercells: 2 s on 4 vCPUs (AMD EPYC).", "r²SCAN+U single point, 50 runs (spin-polarised): from 11 s (96 atoms, 2 k-points) to 2.2 min (160 atoms, 6 k-points) on 16 vCPUs, summing to 33 min.", "PBEsol+U single point (32 atoms, 24 k-points, spin-polarised): 30 s on 4 vCPUs (AMD EPYC).", "PBEsol+U single point (32 atoms, 90 k-points, spin-polarised): 26 s on 16 vCPUs (AMD EPYC).", "PBEsol+U relaxation (32 atoms, 24 k-points, spin-polarised, 7 steps): 22 s on 16 vCPUs (AMD EPYC).", "PBEsol+U single point with band energies, 3 runs (32 atoms, 90 k-points, spin-polarised): from 45 s (bands at 50 k-points) to 61 s (bands at 61 k-points) on 16 vCPUs (AMD EPYC), summing to 2.6 min.", "PBEsol+U DFPT permittivity and Born charges with their ground state (32 atoms, 36 k-points, further k-points of its own for the field's response, spin-polarised): 2.1 min on 16 vCPUs (AMD EPYC).", "phono3py and FourPhonon, phonon Boltzmann transport with three-phonon scattering and randomly sampled four-phonon processes, after a fit of force constants to given forces (32 atoms, 147 three-phonon q-points): 6.2 min on 16 vCPUs (AMD EPYC).", "Together these used 12 vCPU-hours."]}}